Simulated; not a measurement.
{"formula": "SnSb4Se7", "space_group": "P2_1/m", "property": "relaxed structure and formation energy", "method": {"name": "r²SCAN+rVV10", "program": "dft", "known_error": "On crystals of molecules or chains in our tests, it missed measured formation enthalpies by 0.07 eV per atom and volumes by 3% on average. Its competing phases and elements may have used any of our builds. Put on one zero, their energies agreed within 0.13 meV per atom in nine of ten, but about one magnetic run in fifty ended in another state."}, "notes": ["A learned potential took the relaxation's first steps, and DFT finished it. No distortion of lower symmetry was looked for, except any that an order of spins or orbitals brings, so the crystal may be unstable against one.", "The values with spin–orbit coupling rest on a further run, with no atom moved. All the others leave it out.", "The hull is built from a list of measured and predicted phases of these elements, in the same method. Most of those were relaxed by a learned potential and then loosely by DFT, which in a few left the potential's cell as it was.", "A label such as Sb1 counts that element's sites, in the structure's order.", "The formation energy is relative to grey Sn, rhombohedral Sb and trigonal Se.", "Our list of phases has no other structure of this formula, so none was compared."], "caution": "Some of these results are doubtful; see the notes after them.", "values": {"formation_energy_eV_per_atom": -0.312, "energy_above_hull_meV_per_atom": 8, "cohesive_energy_eV_per_atom": 3.11, "band_gap_eV": 0.44, "gap_is_direct": false, "least_direct_gap_eV": 0.7, "density_g_per_cm3": 5.75, "volume_Å3_per_atom": 27.88, "magnetic_order": "none", "formation_energy_with_spin_orbit_eV_per_atom": -0.304, "band_gap_with_spin_orbit_eV": 0.4, "least_direct_gap_with_spin_orbit_eV": 0.65, "dimensions_of_bonding": 1, "is_polar": false, "nearest_neighbours_Å": {"Sb–Se": 2.58, "Sn–Se": 2.77}, "neighbours": {"Sn": "7 Se (3 at 2.77 to 2.84 and 4 at 3.22 to 3.38 Å)", "Sb1": "5 Se (1 at 2.60, 2 at 2.81 and 2 at 2.99 Å) [SbSe₅ square pyramid]", "Sb2": "5 Se (1 at 2.58, 2 at 2.67 and 2 at 3.30 Å) [SbSe₃ trigonal pyramid; 1 more Se at 3.53 Å]", "Sb3": "6 Se (3 at 2.66 to 2.69 and 3 at 3.22 to 3.28 Å) [1 more Se at 3.73 Å]", "Sb4": "6 Se (5 at 2.61 to 2.96 and 1 at 3.48 Å) [1 more Se at 4.08 Å]", "Se1": "3 Sb (2 at 2.69 and 1 at 3.28 Å, the nearest two 97° apart) and 2 Sn at 3.38 Å", "Se2": "3 Sb (1 at 2.61 and 2 at 2.96 Å) and 2 Sn at 3.22 Å", "Se3": "1 Sn at 2.77 Å and 4 Sb (2 at 2.82 and 2 at 3.30 Å)", "Se4": "5 Sb (1 at 2.60, 2 at 2.99 and 2 at 3.22 Å)", "Se5": "3 Sb (2 at 2.67 and 1 at 3.48 Å, the nearest two 98° apart)", "Se6": "1 Sb at 2.58 Å and 2 Sn at 2.84 Å", "Se7": "3 Sb (1 at 2.66 and 2 at 2.81 Å)"}, "shortest_distances_of_other_pairs_Å": {"Sb–Sb": 3.92}, "lowest_mixture_of_other_formulas": [{"formula": "Sb2Se3", "space_group": "Pnma", "share_of_atoms": 0.833, "formation_energy_eV_per_atom": -0.289, "structure_is_from": "the Materials Project"}, {"formula": "SnSe", "space_group": "Pnma", "share_of_atoms": 0.167, "formation_energy_eV_per_atom": -0.478, "structure_is_from": "the Materials Project"}], "energy_above_that_mixture_meV_per_atom": 8}, "structure": {"cell": {"a": 11.651, "b": 4.019, "c": 14.764, "beta": 104.55}, "sites": [["Sn", "2e", 0.1232, 0.25, 0.2809], ["Sb", "2e", 0.4238, 0.25, 0.8779], ["Sb", "2e", 0.5526, 0.25, 0.617], ["Sb", "2e", 0.8341, 0.25, 0.0248], ["Sb", "2e", 0.8455, 0.25, 0.4612], ["Se", "2e", 0.0241, 0.25, 0.8939], ["Se", "2e", 0.0171, 0.25, 0.6143], ["Se", "2e", 0.2689, 0.25, 0.4605], ["Se", "2e", 0.3869, 0.25, 0.0442], ["Se", "2e", 0.5568, 0.25, 0.3204], ["Se", "2e", 0.7278, 0.25, 0.7643], ["Se", "2e", 0.7485, 0.25, 0.1761]], "relaxed_in": "r²SCAN+rVV10", "before_relaxation": {"source": "a guess, made by putting other elements into another crystal's structure, and relaxing or resizing it with learned potentials", "space_group": "P2_1/m", "cell": {"a": 11.501, "b": 4.052, "c": 15.45, "beta": 103.94}, "sites": [["Sn", "2e", 0.1283, 0.25, 0.2848], ["Sb", "2e", 0.4244, 0.25, 0.8835], ["Sb", "2e", 0.547, 0.25, 0.6212], ["Sb", "2e", 0.838, 0.25, 0.0256], ["Sb", "2e", 0.8459, 0.25, 0.4679], ["Se", "2e", 0.0206, 0.25, 0.8962], ["Se", "2e", 0.0253, 0.25, 0.61], ["Se", "2e", 0.2723, 0.25, 0.4556], ["Se", "2e", 0.3833, 0.25, 0.0415], ["Se", "2e", 0.5644, 0.25, 0.3185], ["Se", "2e", 0.7262, 0.25, 0.7618], ["Se", "2e", 0.7469, 0.25, 0.1699]]}}, "notes_on_the_results": {"notes": ["With a gap as narrow as this crystal's, r²SCAN+rVV10 can put the wrong valley lowest, as it does in Ge.", "Through its 7 Se, Sn shares faces with 2 Sn, edges with 6 Sb, and corners with 6 Sb. Through its 5 to 6 Se, each Sb shares edges with 0 to 3 Sn and 3 to 7 Sb, and corners with 0 to 4 Sn and 2 to 4 Sb (Sb–Se–Sb 105 to 173°).", "The strongest bonds, judged by their lengths, form chains, and the shortest contact between those is Sb–Se at 3.28 Å.", "No moments survive from a start with parallel spins.", "The band gap is indirect, from Γ to the zone-boundary point k = (0.5, 0, 0). At their nearest, the two edges' k-points lie 0.28 Å⁻¹ apart. The least direct gap lies at a point near k = (0.17, 0, −0.22). Here k is in the reciprocal axes of the conventional cell.", "In r²SCAN+rVV10, a gap as narrow as this crystal's is often half the real one, or less."]}, "run_times": {"relaxation_and_ground_state": ["The learned potential PET-MAD, first guess at the structure, which DFT may not use (24 atoms): 13 s on 4 vCPUs (AMD EPYC).", "r²SCAN+rVV10 single point (24 atoms, 16 k-points, spin-polarised): 16 s on 16 vCPUs (AMD EPYC).", "r²SCAN+rVV10 single point (24 atoms, 18 k-points): 27 s on 4 vCPUs (Intel Xeon).", "r²SCAN+rVV10 relaxation, 3 runs (24 atoms): from 12 s (30 k-points, 2 steps) to 46 s (30 k-points, 12 steps) on 16 vCPUs (AMD EPYC), summing to 82 s.", "r²SCAN+rVV10 single point with band energies, 3 runs (24 atoms, 42 k-points): from 16 s (bands at 11 k-points) to 37 s (bands at 85 k-points) on 16 vCPUs (AMD EPYC), summing to 77 s.", "r²SCAN+rVV10+SOC single point with band energies (24 atoms, 18 k-points, bands at 14 k-points): 97 s on 16 vCPUs (Intel Xeon).", "Together these used 75 vCPU-minutes."]}}